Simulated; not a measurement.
{"formula": "KAg3Br6", "space_group": "Cmmm", "property": "optical response and colour of a metal", "method": {"name": "r²SCAN+rVV10", "program": "dft", "known_error": "In our tests on 21 metals, its reflectance near 633 nm missed the measured one by 4 percentage points in the median, but by 19 to 28 in copper, TiN and AuAl₂, and in an earlier test by 38 in VN."}, "notes": ["The spectrum is that of independent particles, without local fields or spin–orbit coupling. The free electrons' damping isn't calculated, but taken as 0.1 eV. The transitions between bands are smeared by 0.1 eV, and their lifetimes, which would smooth peaks and dips, are left out.", "A reflectance is a flat surface's at normal incidence, and the colour is that of its mirror reflection in daylight. They and ε are means over polarisations. The film is free-standing and has that mean ε, and the sunlight is AM1.5G. The sphere is far smaller than the wavelength, and a value for a range is a mean over photon energy. The dip is the lowest clear local minimum from 390 to 750 nm, and its place is only rough.", "r²SCAN+rVV10 puts the filled d bands of Ag too high, so any transitions from them begin too low, in a true metal by some tenths of an eV.", "The lowest plasmon is taken as the first energy at which ε₁ rises through zero with an ε₂ under 2, or under 5 if that zero is sharp. The strongest peak of energy loss can lie far higher."], "caution": "The crystal's structure or ground state is in some doubt; see the notes after the results.", "values": {"unscreened_plasma_energy_of_free_electrons_eV": 1.56, "least_unscreened_plasma_energy_over_polarisations_eV": 0.86, "polarisation_of_plasmon_and_onset": "along a", "lowest_plasmon_eV": 1.45, "interband_onset_eV": null, "width_of_clear_window_above_plasmon_eV": 0.0, "reflectance_percent": {"450 nm": 8, "550 nm": 13, "633 nm": 22, "650 nm": 23}, "permittivity_at_633_nm": {"ε1": 1.1, "ε2": 2.3}, "dip_in_reflectance": {"wavelength_nm": 410, "reflectance_percent": 4}, "interband_ε2": {"0.5 eV": 23, "0.75 eV": 5.2, "1 eV": 6.5, "1.25 eV": 3.2, "1.5 eV": 2.9, "2 eV": 2.2, "3 eV": 0.68, "5 eV": 1.3}, "colour_CIELAB": {"L*": 44, "a*": 7, "b*": 18, "C*": 20}, "sunlight_absorbed_by_an_opaque_piece_percent": 75, "daylight_through_a_10_nm_film_percent": 83, "width_of_hyperbolic_range_eV": 0.21, "absorption_of_a_small_sphere_in_water_um2_per_um3": {"400 to 700 nm": 15, "700 to 1350 nm": 16}, "mean_interband_ε2_from_800_to_2500_nm": 6.0}, "structure": {"cell": {"a": 9.692, "b": 14.321, "c": 4.204}, "sites": [["K", "2a", 0, 0, 0], ["Ag", "2b", 0.5, 0, 0], ["Ag", "4f", 0.25, 0.25, 0.5], ["Br", "4j", 0, 0.1771, 0.5], ["Br", "8p", 0.1907, 0.3767, 0]], "relaxed_in": "r²SCAN+rVV10", "starting_structure": "a calculated one from the Alexandria database"}, "ground_state": {"method": "r²SCAN+rVV10", "program": "dft", "energy_above_hull_meV_per_atom": 39, "magnetic_order": "none"}, "notes_on_the_results": {"notes": ["The free electrons' plasma energy is 1.56 eV (2.1 along a, 1.4 along b and 0.9 along c). The plasmon is given for light polarised along a, where the crystal conducts best. With the transitions between bands, the lowest plasmon lies at 1.45 eV, where that polarisation's ε₁ rises through zero and ε₂, with the free electrons' part, is 2.3. With such a loss a zero counts only if its width is under a fifth of its energy, and this one's width is 0.27 eV, which depends on the assumed damping. By axis, the lowest plasmons are: 1.45 eV along a, 1.92 eV (a zero at 0.18 eV is too damped) along b and none under 8 eV (a zero at 0.58 eV is too damped) along c.", "Up to 8 eV, the mean ε₂ of the transitions between bands has local peaks of 1.7 at 4.4 eV and 3.9 at 6.9 eV. For light polarised along a, the ε₂ of the transitions between bands is already over 1 at 0.3 eV, the lowest energy that is looked at, so no onset is given. But it falls under 1 higher up. Counting only energies below 5 eV, it stays there longest from 2.85 eV, and that stretch ends at 3.95 eV. It is over 1 at the plasmon, so no clear window, in which it would stay under 1, opens there.", "At 633 nm, by axis, ε is −1.3 + 3.9i along a, 0.30 + 1.6i along b and 4.3 + 1.6i along c. Depending on the polarisation, it reflects 37% along a, 14% along b and 14% along c, a contrast of 22 points by the unrounded values.", "Between 0.5 and 5 eV, a small sphere of it in water absorbs with its most prominent peak at 1.30 eV, where its cross-section for each volume is 24 μm² per μm³ and ε is −2.8 + 2.7i for the polarisation that absorbs most. The sphere's plasmon needs ε₁ near −3.5 and a small ε₂.", "From 1.10 eV to 1.31 eV the crystal is hyperbolic: ε₁ is negative for one polarisation and positive for another, and in both larger in size than ε₂. The loss matters least at 1.24 eV, where ε is −4.0 + 3.3i along a, −1.7 + 6.1i along b and 2.4 + 0.65i along c. Its lower end is set by the negative ε₁, and just beyond it ε is −6.1 + 6.2i along a. Its upper end is set by the negative ε₁, and just beyond it ε is −2.4 + 2.5i along a.", "The remaining notes are on the crystal's structure and ground state.", "By the formula's charges, there are holes on its Ag or its anions, which r²SCAN+rVV10 may spread too far. So the real crystal may have moments or a gap, as most other salts with such holes do in our calculations."]}, "run_times": {"this_property": ["r²SCAN+rVV10 single point with independent-particle optics (10 atoms, 210 k-points, 105-point k-mesh for the optics, 135 bands, k·p interpolation between the k-points): 2.3 min on 4 vCPUs (Intel Xeon)."]}}